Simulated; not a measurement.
{"formula": "La2ZnSn", "space_group": "P2_1/m", "property": "relaxed structure and formation energy", "method": {"name": "r²SCAN", "program": "dft", "known_error": "On alloys and other crystals with few anions or none in our tests, it missed measured formation enthalpies by 0.05 eV per atom and volumes by 1.5% on average. Its competing phases and elements may have used any of our builds. Put on one zero, their energies agreed within 0.13 meV per atom in nine of ten, but about one magnetic run in fifty ended in another state."}, "notes": ["A learned potential took the relaxation's first steps, and DFT finished it. No distortion of lower symmetry was looked for, except any that an order of spins or orbitals brings, so the crystal may be unstable against one.", "The values with spin–orbit coupling rest on a further run, with no atom moved and the spins started along c. All the others leave it out.", "The hull is built from a list of measured and predicted phases of these elements, in the same method. Most of those were relaxed by a learned potential and then loosely by DFT, which in a few left the potential's cell as it was.", "The states at the Fermi level are averaged over about 0.1 eV.", "A label such as La1 counts that element's sites, in the structure's order.", "The formation energy is relative to double hcp La, hcp Zn and grey Sn.", "r²SCAN puts grey tin, the reference for Sn, about 0.1 eV per atom too far below white tin, the metal (against the real difference in Mehl et al., arXiv:2010.07168). So a metal's formation energy can be about 0.1 eV too high for each Sn atom, as our fit to measured intermetallics also finds, with a wide scatter. That changes its energy above the hull only where elemental Sn is a competing phase.", "r²SCAN can give a metal moments that are too large, or that the real one lacks, and can choose the wrong order."], "structure": {"cell": {"a": 6.42, "b": 4.42, "c": 9.119, "beta": 110.4}, "sites": [["La", "2e", 0.203, 0.25, 0.4164], ["La", "2e", 0.7256, 0.25, 0.9394], ["Zn", "2e", 0.153, 0.25, 0.7863], ["Sn", "2e", 0.6379, 0.25, 0.2909]], "relaxed_in": "r²SCAN", "before_relaxation": {"source": "a calculated one from the Alexandria database", "space_group": "P2_1/m", "cell": {"a": 6.394, "b": 4.416, "c": 9.103, "beta": 110.05}, "sites": [["La", "2e", 0.1959, 0.25, 0.4147], ["La", "2e", 0.7257, 0.25, 0.9432], ["Zn", "2e", 0.1565, 0.25, 0.7838], ["Sn", "2e", 0.6295, 0.25, 0.2918]]}}, "values": {"formation_energy_eV_per_atom": -0.646, "energy_above_hull_meV_per_atom": 53, "cohesive_energy_eV_per_atom": 3.79, "band_gap_eV": 0.0, "states_at_fermi_level_per_eV_per_atom": 0.63, "unenhanced_sommerfeld_coefficient_mJ_per_K2_per_mol_of_atoms": 1.49, "density_g_per_cm3": 6.32, "volume_Å3_per_atom": 30.32, "magnetic_order": "antiferromagnetic", "kind_of_order_is_decided_in_this_method": true, "net_moment_μB_per_formula_unit": 0.0, "formation_energy_with_spin_orbit_eV_per_atom": -0.649, "band_gap_with_spin_orbit_eV": 0.0, "states_at_fermi_level_with_spin_orbit_per_eV_per_atom": 0.63, "dimensions_of_bonding": 3, "is_polar": false, "nearest_neighbours_Å": {"Zn–Sn": 2.8, "La–Zn": 3.22}, "neighbours": {"La1": "3 Zn (2 at 3.25 and 1 at 3.50 Å), 4 Sn (2 at 3.34, 1 at 3.37 and 1 at 3.40 Å) and 6 La (2 at 4.08, 2 at 4.10 and 2 at 4.21 Å)", "La2": "4 Zn (2 at 3.22, 1 at 3.45 and 1 at 3.49 Å), 3 Sn (2 at 3.36 and 1 at 3.44 Å) and 6 La (2 at 3.98, 2 at 4.08 and 2 at 4.09 Å)", "Zn": "2 Sn at 2.80 Å (104° apart) and 7 La at 3.22 to 3.50 Å", "Sn": "2 Zn at 2.80 Å (104° apart) and 7 La at 3.34 to 3.44 Å"}, "lowest_mixture_of_other_formulas": [{"formula": "LaZn2", "space_group": "Imma", "share_of_atoms": 0.375, "formation_energy_eV_per_atom": -0.4, "structure_is_from": "the Materials Project"}, {"formula": "La5Sn3", "space_group": "P6_3/mcm", "share_of_atoms": 0.333, "formation_energy_eV_per_atom": -0.832, "structure_is_from": "the Materials Project"}, {"formula": "La4Sn3", "space_group": "I-43d", "share_of_atoms": 0.292, "formation_energy_eV_per_atom": -0.931, "structure_is_by_analogy": true}], "energy_above_that_mixture_meV_per_atom": 53}, "notes_on_the_results": {"notes": ["Another structure of this formula, one built by analogy with a form of Pm₂ZnSn, in space group Fm-3m, lies 48 meV per atom above the crystal."]}, "run_times": {"relaxation_and_ground_state": ["The learned potential PET-MAD, first guess at the structure, which DFT may not use (8 atoms): 10 s on 4 vCPUs (AMD EPYC).", "r²SCAN single point, 2 runs (8 atoms): 22 s (200 k-points, light settings) and 24 s (36 k-points, spin-polarised) on 4 vCPUs (Intel Xeon).", "r²SCAN single point, 34 runs (spin-polarised): from 11 s (8 atoms, 200 k-points, light settings) to 3.5 min (32 atoms, 54 k-points, light settings) on 16 vCPUs, summing to 30 min.", "r²SCAN relaxation, 3 runs (spin-polarised): from 21 s (8 atoms, 168 k-points, 5 steps) to 69 s (8 atoms, 168 k-points, 4 steps) on 16 vCPUs (Intel Xeon), summing to 2.2 min.", "r²SCAN single point with band energies (16 atoms, 192 k-points, bands at 139 k-points, spin-polarised): 3.3 min on 16 vCPUs (Intel Xeon).", "r²SCAN single point with density of states (16 atoms, 50 k-points, 400-point k-mesh for the density of states, spin-polarised): 83 s on 16 vCPUs (Intel Xeon).", "r²SCAN+SOC single point with density of states (16 atoms, 50 k-points, 400-point k-mesh for the density of states): 9.7 min on 16 vCPUs (Intel Xeon).", "Together these used 13 vCPU-hours."]}}